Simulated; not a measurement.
{"material": "amorphous HfO₂ on InP", "family": "amorphous insulators on silicon, germanium and other cubic channels", "design": {"channel": "InP", "host": "Hf", "guest": null, "share": 0.5, "nitrogen": 0}, "what": "one periodic stack of amorphous HfO₂ and InP(001), with two interfaces", "formula": "Hf46In48O104P40", "method": "A stack is periodic, with two abrupt interfaces on InP(001), and has no native oxide, interlayer, hydrogen or fixed charge. Both of the channel's faces end in In. The insulator has just enough extra anions to take the electrons of the faces' cut bonds. The insulator was melted and quenched between the faces by the learned potential PET-MAD, with every mass set to 25 u, under restraints that keep the channel whole, its back bonds free of anions, the anions apart and the film unpolarised. Then r²SCAN relaxed it for up to about eight steps at one k-point, with the channel's inner planes held, and lined up the two sides by the potentials at their atoms. The insulator's edges are medians over 6 cells of the glass alone, which PET-MAD quenched and r²SCAN relaxed. They are from PBE0 with 1/ε∞ of exact exchange, in one snapshot of PET-MAD's zero-point and 300 K vibrations. The channel's edges are HSE06's at r²SCAN's lattice, with the valence edge raised as spin–orbit coupling raises r²SCAN's. The code is our DFT code, but for the channel's lattice and spin–orbit shift and the glass's ε∞, which are VASP's.", "check_against_measurements": {"summary": "This method failed its check, against internal photoemission from one group on 12 channels and photoemission from seven groups on silicon. Between channels, a change in the insulator's conduction edge over the channel's valence edge was 0.68 eV off (root mean square), where 0.5 was allowed and predicting no change gives 0.70. A change of insulator was 0.69 eV off for electrons, against 0.64, and 0.87 for holes, against 0.92. Without silica, both were about twice as far off as predicting no change. Against internal photoemission, the conduction edges of insulators other than silica lay 0.5 eV too low on silicon, on average, and 0.5 eV too high on germanium. Barriers for holes were 0.7 eV too high on average, and Al₂O₃'s and HfO₂'s on silicon 0.9 to 2.3 eV too high. Nine of the alloy channels weren't compared, SiGe among them. The channel's gap, which the barrier for electrons subtracts, is unchecked, as are the density, the permittivity and the bonds.", "properties": {}}, "caveats": ["The potential feels no long-range field, and it sets where the ions near the interface end up, and so the interface's dipole. Melting eight pairs again in r²SCAN moved their mean barriers by up to 0.7 eV, and the standard errors leave that out.", "A stack has a gap if r²SCAN gives it over 0.3 eV at its one k-point. The others are averaged in, and the mean is unsound if they are the majority.", "By our own rule, a cell is partly crystallised if its cations' strongest Bragg peak is over half a perfect crystal's. Glassy ones have 0.15 to 0.4 of it, and some lie between.", "The hybrid's gaps of these glasses can miss those of real films by about 2 eV either way. Silica's is 9.9 eV against a measured 8.9 (Afanas'ev and Stesmans, 2000)."], "this_stack": {"electron_barrier_ev": 2.585, "hole_barrier_ev": 2.319, "r2scan_gap_at_one_k_point_ev": 1.768}, "mean_of_all_stacks": {"electron_barrier_ev": 2.655, "hole_barrier_ev": 2.249, "percent_with_a_gap": 100.0}, "partly_crystallised": false, "strongest_bragg_peak_of_the_cations": 0.205, "mean_atom_of_the_channel_faces": {"bonds_to_insulator_anions": 2.438, "bonds_to_insulator_cations": 0.062, "bonds_along_the_face": 0.0, "share_with_under_four_bonds": 0.0}, "largest_force_left_ev_angstrom": 0.385, "quench_ps": 13.8, "structure_from_learned_potential": {"lattice_angstrom": [[11.81, 0.0, 0.0], [0.0, 11.81, 0.0], [0.0, 0.0, 31.687]], "sites_fractional": [["In", 0.009, 0.0457, 0.4742], ["In", 0.2921, 0.254, 0.4641], ["In", 0.9952, 0.4775, 0.4702], ["In", 0.2429, 0.7326, 0.4692], ["In", 0.53, 0.0035, 0.4651], ["In", 0.7388, 0.2564, 0.4669], ["In", 0.5327, 0.4897, 0.4684], ["In", 0.749, 0.7257, 0.4614], ["P", 0.1374, 0.368, 0.4243], ["P", 0.3899, 0.1129, 0.4175], ["P", 0.1234, 0.8843, 0.4287], ["P", 0.3876, 0.6214, 0.4265], ["P", 0.6321, 0.3746, 0.4129], ["P", 0.8716, 0.1312, 0.4221], ["P", 0.6294, 0.864, 0.4177], ["P", 0.8857, 0.6114, 0.4184], ["In", 0.0035, 0.2522, 0.3744], ["In", 0.2472, 0.9967, 0.3749], ["In", 0.0042, 0.755, 0.3763], ["In", 0.2527, 0.5018, 0.3756], ["In", 0.5001, 0.2492, 0.371], ["In", 0.7527, 0.9985, 0.3736], ["In", 0.4963, 0.7482, 0.373], ["In", 0.7554, 0.5038, 0.3704], ["P", 0.125, 0.125, 0.3261], ["P", 0.375, 0.375, 0.3261], ["P", 0.125, 0.625, 0.3261], ["P", 0.375, 0.875, 0.3261], ["P", 0.625, 0.125, 0.3261], ["P", 0.875, 0.375, 0.3261], ["P", 0.625, 0.625, 0.3261], ["P", 0.875, 0.875, 0.3261], ["In", 0.0, 0.0, 0.2795], ["In", 0.25, 0.25, 0.2795], ["In", 0.0, 0.5, 0.2795], ["In", 0.25, 0.75, 0.2795], ["In", 0.5, 0.0, 0.2795], ["In", 0.75, 0.25, 0.2795], ["In", 0.5, 0.5, 0.2795], ["In", 0.75, 0.75, 0.2795], ["P", 0.125, 0.375, 0.2329], ["P", 0.375, 0.125, 0.2329], ["P", 0.125, 0.875, 0.2329], ["P", 0.375, 0.625, 0.2329], ["P", 0.625, 0.375, 0.2329], ["P", 0.875, 0.125, 0.2329], ["P", 0.625, 0.875, 0.2329], ["P", 0.875, 0.625, 0.2329], ["In", 0.0, 0.25, 0.1863], ["In", 0.25, 0.0, 0.1863], ["In", 0.0, 0.75, 0.1863], ["In", 0.25, 0.5, 0.1863], ["In", 0.5, 0.25, 0.1863], ["In", 0.75, 0.0, 0.1863], ["In", 0.5, 0.75, 0.1863], ["In", 0.75, 0.5, 0.1863], ["P", 0.125, 0.125, 0.1398], ["P", 0.375, 0.375, 0.1398], ["P", 0.125, 0.625, 0.1398], ["P", 0.375, 0.875, 0.1398], ["P", 0.625, 0.125, 0.1398], ["P", 0.875, 0.375, 0.1398], ["P", 0.625, 0.625, 0.1398], ["P", 0.875, 0.875, 0.1398], ["In", 0.0007, 0.9983, 0.093], ["In", 0.2563, 0.2467, 0.0926], ["In", 0.9987, 0.4994, 0.0917], ["In", 0.2547, 0.7441, 0.0931], ["In", 0.5131, 0.9895, 0.0942], ["In", 0.7535, 0.2513, 0.0907], ["In", 0.5023, 0.4976, 0.0921], ["In", 0.755, 0.7444, 0.0923], ["P", 0.1289, 0.3723, 0.0454], ["P", 0.3966, 0.1242, 0.0512], ["P", 0.1231, 0.8664, 0.0484], ["P", 0.3788, 0.6221, 0.0436], ["P", 0.6358, 0.3877, 0.0439], ["P", 0.887, 0.1259, 0.0424], ["P", 0.6267, 0.8618, 0.0442], ["P", 0.8754, 0.6231, 0.0432], ["In", 0.0377, 0.2276, 0.9947], ["In", 0.2679, 0.9891, 0.0135], ["In", 0.018, 0.7301, 0.9964], ["In", 0.2416, 0.5033, 0.9972], ["In", 0.526, 0.2443, 0.0007], ["In", 0.756, 0.9951, 0.0013], ["In", 0.4833, 0.7608, 0.9924], ["In", 0.7292, 0.5366, 0.9868], ["O", 0.8283, 0.9486, 0.6962], ["O", 0.9135, 0.6432, 0.9435], ["O", 0.0697, 0.2244, 0.7638], ["O", 0.2173, 0.2082, 0.7046], ["Hf", 0.5674, 0.2863, 0.7151], ["Hf", 0.3586, 0.9097, 0.9111], ["Hf", 0.4507, 0.172, 0.6345], ["O", 0.4256, 0.0645, 0.9387], ["O", 0.4552, 0.3233, 0.6675], ["O", 0.622, 0.1023, 0.9823], ["O", 0.0227, 0.1078, 0.943], ["Hf", 0.0171, 0.077, 0.8016], ["O", 0.6045, 0.4082, 0.9469], ["Hf", 0.5951, 0.0393, 0.9224], ["O", 0.1829, 0.0563, 0.7911], ["O", 0.1394, 0.3439, 0.5511], ["O", 0.627, 0.1921, 0.9032], ["O", 0.9606, 0.6367, 0.8032], ["O", 0.897, 0.9609, 0.6087], ["O", 0.7291, 0.7018, 0.8736], ["O", 0.2902, 0.1918, 0.6117], ["O", 0.171, 0.8185, 0.8958], ["Hf", 0.234, 0.404, 0.8617], ["O", 0.5756, 0.938, 0.6494], ["O", 0.3513, 0.1836, 0.5242], ["O", 0.36, 0.0432, 0.6645], ["O", 0.9609, 0.8666, 0.9583], ["Hf", 0.8569, 0.8999, 0.5482], ["O", 0.7426, 0.9369, 0.9359], ["O", 0.6823, 0.5822, 0.5006], ["O", 0.1413, 0.1405, 0.4972], ["O", 0.4341, 0.3575, 0.4921], ["O", 0.2435, 0.7226, 0.5374], ["O", 0.9154, 0.2217, 0.8192], ["O", 0.4352, 0.5386, 0.5906], ["Hf", 0.0518, 0.4325, 0.5933], ["O", 0.51, 0.3025, 0.5915], ["O", 0.6524, 0.3517, 0.5217], ["O", 0.9584, 0.5244, 0.539], ["Hf", 0.746, 0.267, 0.7956], ["O", 0.2032, 0.253, 0.8923], ["Hf", 0.4965, 0.296, 0.8158], ["Hf", 0.5619, 0.7081, 0.8995], ["Hf", 0.3637, 0.7048, 0.8185], ["O", 0.0348, 0.3493, 0.9426], ["O", 0.2087, 0.1535, 0.988], ["Hf", 0.5255, 0.9202, 0.5759], ["O", 0.9112, 0.0512, 0.7551], ["Hf", 0.9255, 0.1269, 0.5982], ["Hf", 0.5128, 0.2422, 0.5329], ["O", 0.0932, 0.1202, 0.5951], ["Hf", 0.057, 0.9509, 0.9129], ["O", 0.1041, 0.8761, 0.7245], ["O", 0.6037, 0.162, 0.8116], ["O", 0.8563, 0.3762, 0.4926], ["Hf", 0.9565, 0.4919, 0.916], ["Hf", 0.4588, 0.4549, 0.9209], ["Hf", 0.8996, 0.6646, 0.6589], ["O", 0.4976, 0.9791, 0.87], ["Hf", 0.4256, 0.6744, 0.7031], ["Hf", 0.7464, 0.9264, 0.6406], ["O", 0.0256, 0.4443, 0.7433], ["O", 0.7799, 0.7632, 0.6406], ["O", 0.7872, 0.1193, 0.6418], ["O", 0.3657, 0.8821, 0.8109], ["O", 0.9741, 0.784, 0.5554], ["Hf", 0.2363, 0.905, 0.7673], ["O", 0.8452, 0.4167, 0.7911], ["O", 0.681, 0.6888, 0.9529], ["Hf", 0.2958, 0.1756, 0.9362], ["Hf", 0.8258, 0.7811, 0.9216], ["O", 0.6977, 0.9024, 0.5752], ["O", 0.7336, 0.2044, 0.7373], ["O", 0.8234, 0.8605, 0.4901], ["O", 0.2769, 0.4843, 0.9278], ["O", 0.8275, 0.4824, 0.8757], ["Hf", 0.2714, 0.1978, 0.7662], ["O", 0.8263, 0.4259, 0.9522], ["O", 0.3302, 0.8435, 0.7152], ["O", 0.1762, 0.9372, 0.6372], ["O", 0.3782, 0.7458, 0.8856], ["O", 0.4206, 0.2876, 0.7572], ["O", 0.1573, 0.5707, 0.5883], ["O", 0.3977, 0.6358, 0.7629], ["O", 0.1548, 0.6401, 0.9683], ["Hf", 0.8772, 0.5615, 0.7539], ["Hf", 0.0159, 0.3581, 0.7985], ["O", 0.703, 0.4643, 0.598], ["Hf", 0.2004, 0.194, 0.5532], ["O", 0.612, 0.1435, 0.4937], ["O", 0.2822, 0.5731, 0.8512], ["Hf", 0.8162, 0.4022, 0.6465], ["O", 0.3803, 0.1674, 0.8221], ["O", 0.8537, 0.2369, 0.9023], ["O", 0.4032, 0.3064, 0.9559], ["Hf", 0.7225, 0.3338, 0.9072], ["O", 0.6634, 0.3646, 0.8463], ["O", 0.2983, 0.685, 0.6563], ["O", 0.0763, 0.6123, 0.8831], ["O", 0.0205, 0.1388, 0.6729], ["O", 0.4642, 0.6166, 0.9442], ["Hf", 0.7077, 0.5479, 0.8397], ["O", 0.5427, 0.7345, 0.8263], ["O", 0.9458, 0.8324, 0.8785], ["O", 0.5662, 0.9456, 0.7646], ["O", 0.224, 0.0186, 0.9152], ["O", 0.0248, 0.0633, 0.8651], ["Hf", 0.4782, 0.964, 0.7038], ["O", 0.8948, 0.3014, 0.6912], ["Hf", 0.5383, 0.4449, 0.6282], ["O", 0.4903, 0.9126, 0.5168], ["O", 0.4274, 0.7942, 0.5945], ["O", 0.5256, 0.8534, 0.934], ["Hf", 0.9175, 0.8736, 0.7453], ["O", 0.0169, 0.8965, 0.8004], ["Hf", 0.046, 0.7449, 0.8363], ["O", 0.1977, 0.7568, 0.8025], ["O", 0.5058, 0.0896, 0.5816], ["O", 0.9145, 0.7119, 0.7219], ["Hf", 0.1779, 0.8082, 0.6724], ["O", 0.8295, 0.5278, 0.6932], ["O", 0.9212, 0.527, 0.6212], ["Hf", 0.192, 0.0981, 0.6513], ["O", 0.5068, 0.5536, 0.676], ["O", 0.908, 0.307, 0.5997], ["Hf", 0.0764, 0.6608, 0.5431], ["O", 0.3321, 0.86, 0.972], ["O", 0.1077, 0.38, 0.6488], ["Hf", 0.0644, 0.3056, 0.7005], ["O", 0.5424, 0.1289, 0.6934], ["O", 0.3657, 0.0426, 0.7526], ["O", 0.2091, 0.343, 0.8044], ["Hf", 0.474, 0.0255, 0.8094], ["O", 0.9148, 0.0615, 0.5364], ["O", 0.614, 0.3639, 0.7715], ["O", 0.5535, 0.7799, 0.7153], ["Hf", 0.7667, 0.4682, 0.5364], ["Hf", 0.0139, 0.2227, 0.8953], ["O", 0.7208, 0.6146, 0.7804], ["O", 0.7817, 0.8414, 0.7787], ["Hf", 0.2252, 0.6549, 0.9087], ["O", 0.0513, 0.7239, 0.65], ["O", 0.4073, 0.373, 0.8653], ["O", 0.6641, 0.3651, 0.6709], ["O", 0.1011, 0.6256, 0.4824], ["Hf", 0.328, 0.6616, 0.5918], ["Hf", 0.8541, 0.1287, 0.6998], ["O", 0.5625, 0.5442, 0.8752], ["O", 0.0478, 0.3905, 0.8617], ["Hf", 0.6314, 0.7802, 0.7732]]}, "structure_after_r2scan": {"lattice_angstrom": [[11.81, 0.0, 0.0], [0.0, 11.81, 0.0], [0.0, 0.0, 31.687]], "sites_fractional": [["In", 0.9819, 0.0016, 0.4659], ["In", 0.2818, 0.269, 0.4597], ["In", 0.9752, 0.468, 0.4739], ["In", 0.2212, 0.7205, 0.4708], ["In", 0.5085, 0.0032, 0.4641], ["In", 0.7255, 0.2443, 0.4715], ["In", 0.5311, 0.4878, 0.4688], ["In", 0.7545, 0.7359, 0.4617], ["P", 0.1211, 0.3716, 0.4241], ["P", 0.3767, 0.1169, 0.4164], ["P", 0.1208, 0.8711, 0.4243], ["P", 0.3791, 0.6186, 0.4286], ["P", 0.6295, 0.3685, 0.4145], ["P", 0.8609, 0.1294, 0.4215], ["P", 0.6236, 0.8664, 0.4198], ["P", 0.8788, 0.6086, 0.4191], ["In", 0.9965, 0.2467, 0.3746], ["In", 0.2431, 0.9934, 0.3736], ["In", 0.9986, 0.7469, 0.3748], ["In", 0.2494, 0.5003, 0.376], ["In", 0.4982, 0.2474, 0.3713], ["In", 0.7482, 0.9973, 0.3735], ["In", 0.4924, 0.7447, 0.3746], ["In", 0.7491, 0.4989, 0.3712], ["P", 0.125, 0.125, 0.3261], ["P", 0.375, 0.375, 0.3261], ["P", 0.125, 0.625, 0.3261], ["P", 0.375, 0.875, 0.3261], ["P", 0.625, 0.125, 0.3261], ["P", 0.875, 0.375, 0.3261], ["P", 0.625, 0.625, 0.3261], ["P", 0.875, 0.875, 0.3261], ["In", 0.0, 0.0, 0.2795], ["In", 0.25, 0.25, 0.2795], ["In", 0.0, 0.5, 0.2795], ["In", 0.25, 0.75, 0.2795], ["In", 0.5, 0.0, 0.2795], ["In", 0.75, 0.25, 0.2795], ["In", 0.5, 0.5, 0.2795], ["In", 0.75, 0.75, 0.2795], ["P", 0.125, 0.375, 0.2329], ["P", 0.375, 0.125, 0.2329], ["P", 0.125, 0.875, 0.2329], ["P", 0.375, 0.625, 0.2329], ["P", 0.625, 0.375, 0.2329], ["P", 0.875, 0.125, 0.2329], ["P", 0.625, 0.875, 0.2329], ["P", 0.875, 0.625, 0.2329], ["In", 0.0, 0.25, 0.1863], ["In", 0.25, 0.0, 0.1863], ["In", 0.0, 0.75, 0.1863], ["In", 0.25, 0.5, 0.1863], ["In", 0.5, 0.25, 0.1863], ["In", 0.75, 0.0, 0.1863], ["In", 0.5, 0.75, 0.1863], ["In", 0.75, 0.5, 0.1863], ["P", 0.125, 0.125, 0.1398], ["P", 0.375, 0.375, 0.1398], ["P", 0.125, 0.625, 0.1398], ["P", 0.375, 0.875, 0.1398], ["P", 0.625, 0.125, 0.1398], ["P", 0.875, 0.375, 0.1398], ["P", 0.625, 0.625, 0.1398], ["P", 0.875, 0.875, 0.1398], ["In", 0.9959, 0.0014, 0.0933], ["In", 0.2534, 0.25, 0.0926], ["In", 0.0002, 0.4996, 0.0932], ["In", 0.2533, 0.7453, 0.0917], ["In", 0.5058, 0.9967, 0.094], ["In", 0.7459, 0.2574, 0.091], ["In", 0.4967, 0.5027, 0.0909], ["In", 0.7496, 0.7505, 0.0925], ["P", 0.1276, 0.3781, 0.0456], ["P", 0.392, 0.1318, 0.0493], ["P", 0.1157, 0.868, 0.0485], ["P", 0.3761, 0.6254, 0.0398], ["P", 0.6292, 0.3914, 0.0418], ["P", 0.8743, 0.1291, 0.0438], ["P", 0.6211, 0.871, 0.0448], ["P", 0.8774, 0.6254, 0.0467], ["In", 0.0229, 0.2344, 0.9994], ["In", 0.258, 0.995, 0.0155], ["In", 0.0063, 0.7343, 0.9966], ["In", 0.2364, 0.5028, 0.9936], ["In", 0.5117, 0.2564, 0.9963], ["In", 0.7408, 0.0064, 0.0005], ["In", 0.503, 0.7535, 0.9896], ["In", 0.7381, 0.5425, 0.9928], ["O", 0.77, 0.9541, 0.6954], ["O", 0.8898, 0.6369, 0.944], ["O", 0.037, 0.2471, 0.7765], ["O", 0.1548, 0.211, 0.705], ["Hf", 0.5146, 0.2881, 0.7112], ["Hf", 0.3238, 0.9182, 0.9133], ["Hf", 0.4006, 0.1757, 0.6295], ["O", 0.4071, 0.0782, 0.9359], ["O", 0.4057, 0.3271, 0.6623], ["O", 0.6074, 0.1123, 0.9761], ["O", 0.9858, 0.1152, 0.9454], ["Hf", 0.9654, 0.083, 0.8018], ["O", 0.567, 0.3619, 0.9387], ["Hf", 0.5754, 0.0274, 0.9207], ["O", 0.1256, 0.0537, 0.7849], ["O", 0.0799, 0.3409, 0.547], ["O", 0.6589, 0.1514, 0.8926], ["O", 0.912, 0.6515, 0.7978], ["O", 0.8538, 0.9655, 0.608], ["O", 0.6908, 0.7129, 0.8768], ["O", 0.2398, 0.1955, 0.6073], ["O", 0.1472, 0.8334, 0.9055], ["Hf", 0.2123, 0.4143, 0.8591], ["O", 0.5264, 0.9419, 0.6446], ["O", 0.3062, 0.2016, 0.521], ["O", 0.3082, 0.052, 0.6618], ["O", 0.9354, 0.8689, 0.961], ["Hf", 0.8152, 0.9158, 0.5483], ["O", 0.7207, 0.9335, 0.9382], ["O", 0.6745, 0.5884, 0.5005], ["O", 0.0861, 0.0973, 0.5034], ["O", 0.4156, 0.3625, 0.488], ["O", 0.2031, 0.7282, 0.5383], ["O", 0.841, 0.2188, 0.8068], ["O", 0.3906, 0.5376, 0.5858], ["Hf", 0.0078, 0.4352, 0.5926], ["O", 0.4758, 0.3031, 0.5886], ["O", 0.622, 0.3577, 0.5204], ["O", 0.9234, 0.5289, 0.5388], ["Hf", 0.6779, 0.2695, 0.7936], ["O", 0.1817, 0.2663, 0.8948], ["Hf", 0.4211, 0.3023, 0.8087], ["Hf", 0.5208, 0.7165, 0.8895], ["Hf", 0.3175, 0.713, 0.8157], ["O", 0.014, 0.3587, 0.9457], ["O", 0.1869, 0.1546, 0.9887], ["Hf", 0.4817, 0.9212, 0.5728], ["O", 0.8847, 0.0586, 0.7474], ["Hf", 0.8731, 0.1389, 0.598], ["Hf", 0.4784, 0.2438, 0.5306], ["O", 0.0414, 0.1306, 0.5939], ["Hf", 0.0243, 0.9571, 0.915], ["O", 0.0569, 0.866, 0.725], ["O", 0.5408, 0.1731, 0.8106], ["O", 0.8331, 0.3716, 0.4954], ["Hf", 0.9244, 0.4889, 0.9131], ["Hf", 0.4391, 0.4586, 0.9186], ["Hf", 0.8517, 0.6719, 0.6547], ["O", 0.4644, 0.9799, 0.8678], ["Hf", 0.3797, 0.6813, 0.6998], ["Hf", 0.6982, 0.9319, 0.6384], ["O", 0.9623, 0.4448, 0.7481], ["O", 0.7312, 0.769, 0.6365], ["O", 0.7332, 0.1225, 0.6398], ["O", 0.3198, 0.8879, 0.8082], ["O", 0.9228, 0.7844, 0.5545], ["Hf", 0.1945, 0.9093, 0.7636], ["O", 0.7737, 0.431, 0.7894], ["O", 0.6763, 0.697, 0.9667], ["Hf", 0.2765, 0.1856, 0.9384], ["Hf", 0.7943, 0.7768, 0.9254], ["O", 0.6545, 0.9062, 0.5704], ["O", 0.6723, 0.2063, 0.7346], ["O", 0.8384, 0.8883, 0.4849], ["O", 0.2601, 0.4987, 0.9233], ["O", 0.8203, 0.5151, 0.8656], ["Hf", 0.2183, 0.1966, 0.7653], ["O", 0.7862, 0.429, 0.9454], ["O", 0.2844, 0.8488, 0.7107], ["O", 0.1201, 0.9471, 0.6387], ["O", 0.3402, 0.7543, 0.8838], ["O", 0.3705, 0.268, 0.7476], ["O", 0.1148, 0.5709, 0.5876], ["O", 0.3469, 0.6468, 0.7594], ["O", 0.1373, 0.6403, 0.9675], ["Hf", 0.8262, 0.5727, 0.7505], ["Hf", 0.9343, 0.3665, 0.805], ["O", 0.6572, 0.472, 0.5972], ["Hf", 0.149, 0.1909, 0.548], ["O", 0.5847, 0.1437, 0.4946], ["O", 0.2475, 0.5812, 0.8477], ["Hf", 0.767, 0.4099, 0.6457], ["O", 0.3249, 0.1587, 0.8194], ["O", 0.8654, 0.3012, 0.8854], ["O", 0.3634, 0.3273, 0.9615], ["Hf", 0.7011, 0.3084, 0.9042], ["O", 0.6429, 0.3664, 0.8497], ["O", 0.2507, 0.691, 0.6538], ["O", 0.0431, 0.6268, 0.8798], ["O", 0.9643, 0.15, 0.671], ["O", 0.4618, 0.6198, 0.9405], ["Hf", 0.6796, 0.5424, 0.8364], ["O", 0.4963, 0.7436, 0.8228], ["O", 0.9179, 0.8406, 0.8812], ["O", 0.5166, 0.9528, 0.7608], ["O", 0.1952, 0.0355, 0.9148], ["O", 0.9937, 0.0791, 0.8653], ["Hf", 0.4278, 0.973, 0.7002], ["O", 0.8393, 0.3075, 0.6922], ["Hf", 0.4932, 0.4487, 0.6248], ["O", 0.4502, 0.9109, 0.5132], ["O", 0.3872, 0.7932, 0.5915], ["O", 0.5095, 0.853, 0.9301], ["Hf", 0.8698, 0.881, 0.7433], ["O", 0.9545, 0.9054, 0.8006], ["Hf", 0.9961, 0.7514, 0.8338], ["O", 0.1495, 0.7685, 0.8042], ["O", 0.4549, 0.0911, 0.5765], ["O", 0.8611, 0.7212, 0.7175], ["Hf", 0.1289, 0.8125, 0.6708], ["O", 0.7829, 0.5365, 0.69], ["O", 0.8738, 0.5329, 0.6177], ["Hf", 0.1382, 0.1093, 0.649], ["O", 0.4563, 0.5588, 0.6723], ["O", 0.8554, 0.319, 0.5974], ["Hf", 0.0356, 0.6678, 0.5435], ["O", 0.3219, 0.8744, 0.9726], ["O", 0.0495, 0.3859, 0.6514], ["Hf", 0.0083, 0.3118, 0.7031], ["O", 0.495, 0.1326, 0.6869], ["O", 0.3139, 0.043, 0.7489], ["O", 0.2368, 0.3503, 0.8027], ["Hf", 0.4291, 0.0275, 0.8087], ["O", 0.8377, 0.0856, 0.5403], ["O", 0.5484, 0.371, 0.7709], ["O", 0.5097, 0.7835, 0.7116], ["Hf", 0.7419, 0.4688, 0.5385], ["Hf", 0.0099, 0.2303, 0.9003], ["O", 0.6738, 0.6268, 0.7786], ["O", 0.7314, 0.8549, 0.7759], ["Hf", 0.1895, 0.6642, 0.907], ["O", 0.0051, 0.728, 0.6465], ["O", 0.3836, 0.3719, 0.8666], ["O", 0.6147, 0.3735, 0.6694], ["O", 0.0731, 0.6234, 0.4841], ["Hf", 0.286, 0.6616, 0.5908], ["Hf", 0.7983, 0.1339, 0.6983], ["O", 0.5323, 0.5475, 0.8702], ["O", 0.0372, 0.3986, 0.8548], ["Hf", 0.5849, 0.7874, 0.7694]]}, "definitions": "The barrier for holes is the channel's valence edge less the insulator's, and that for electrons is the insulator's conduction edge less the channel's. By our own rule, the glass's valence edge passes over one filled level for every 20 anions, which in oxides usually puts it 0.2 to 0.7 eV under the highest, and with nitrogen can put it further. Its conduction edge passes over up to as many empty levels that are spread over fewer than ten atoms.", "run_times": ["r²SCAN and HSE06 on the channel's crystal in our DFT code (8 atoms): 28 s on 16 vCPUs (AMD EPYC).", "melt, quench and vibrations of the glass with PET-MAD, 6 runs (99 atoms): 858 to 1,550 s each on 4 vCPUs (AMD EPYC, Intel Xeon).", "r²SCAN relaxation of the glass in our DFT code, 6 runs (99 atoms): 121 to 575 s each on 16 vCPUs (AMD EPYC, Intel Xeon).", "levels of the glass in our DFT code, once with HSE06 and twice with dielectric-dependent PBE0, 6 runs (99 atoms): 457 to 883 s each on 16 vCPUs (AMD EPYC, Intel Xeon).", "melt and quench of the insulator on the channel with PET-MAD, 10 runs (238 atoms): 680 to 1,506 s each on 16 vCPUs (AMD EPYC, Intel Xeon).", "r²SCAN relaxation of the stack in our DFT code, 10 runs (238 atoms): 224 to 832 s each on 16 vCPUs (AMD EPYC, Intel Xeon)."]}